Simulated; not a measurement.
{"material": "amorphous Si₈₅Ca₁₅ oxide", "family": "silicate glasses and oxynitrides", "design": {"base": "Si", "second": "Ca", "second_percent": 15, "third": null, "third_percent": 0, "fourth": null, "fourth_percent": 0, "nitrogen": 0}, "nominal_atomic_percent": {"Ca": 5.26, "O": 64.91, "Si": 29.82}, "method": "One cell of this glass, which learned potentials quenched from the melt and DFT then relaxed. One cell's values scatter about the glass's. Springs kept the hot anions from pairing. So fast a quench leaves more disorder than a real glass has, and the composition may really crystallise or unmix. VASP then calculated the cells in r²SCAN+rVV10 at one k-point, without spin. A cell counts as relaxed if no force is over 0.15 eV/Å. A learned potential proposes how the ions follow a strain or a field, and directions in which it slides are pinned. That can leave one cell's modulus a fifth too high. The moduli are Voigt's averages, an upper bound. Neighbours are counted within 1.32 times the cation's usual distance to its three nearest anions, and their means are over the cations. The mean bond length averages each kind of bond's median. The formation energy is from the elements' crystals and molecules, whose runs had their own cutoff and k-meshes, with no correction. The electrons' responses are plain r²SCAN's. The spectrum is of independent electrons on a finer mesh, with the empty bands raised by HSE06's shift. Tauc's line is fitted where α is 30,000 to 200,000 per cm, and no gap is given where it ends well below the cells' lowest transitions. The index is at 633 nm, from ε∞ in a finite field, with that spectrum's dispersion.", "check_against_measurements": {"summary": "Against measurements on dense films and bulk glasses of oxides and oxynitrides, this method's mean error, and its root-mean-square error in a change, were: density 1% low and 5% (45 cases); Young's modulus 18% low and 21% (29 cases); index 1% high and 3% (34 cases); dielectric constant κ 3% low and 37% (76 cases); Tauc gap 13% low and 23% (31 cases, and 1 with no value). Over amorphous materials of all sorts, they were 1% high and 2% for 50 bond lengths, and 1% high and 13% for 53 coordination numbers. No formation energy or thermal conductivity was compared.", "properties": {"density": {"bar": "met", "least_change_taken_as_resolved": "12%"}, "Young's modulus": {"bar": "missed, with an error in a change of 21% (23% among films), against a bar of 11% and 64% for predicting no change", "least_change_taken_as_resolved": "26%"}, "refractive index": {"bar": "missed, with an error in a change of 4.1% among films, against a bar of 3.5% and 19% for predicting no change", "least_change_taken_as_resolved": "7%"}, "dielectric constant κ": {"bar": "missed, with an error in a change of 37% (45% among films), against a bar of 15% and 90% for predicting no change", "least_change_taken_as_resolved": "57%"}, "Tauc gap": {"bar": "missed, with an error in a change of 23%, against a bar of 9% and 39% for predicting no change", "least_change_taken_as_resolved": "26%"}, "mean bond length": {"bar": "missed, with an error in a change of 2.7% among films, against a bar of 2% and 22% for predicting no change", "least_change_taken_as_resolved": "4%"}, "mean coordination number": {"bar": "missed, with an error in a change of 13% (15% among films), against a bar of 10% and 69% for predicting no change", "least_change_taken_as_resolved": "17%"}}}, "atoms_in_the_cell": {"Ca": 6, "O": 66, "Si": 30}, "density_g_per_cm3": 2.555, "youngs_modulus_gpa": 73.171, "mean_coordination": 4.361, "mean_bond_length_angstrom": 1.808, "formation_energy_ev_per_atom": -3.035, "bulk_modulus_gpa": 51.272, "shear_modulus_gpa": 28.987, "failures": [], "structure_from_the_learned_potential": {"cubic_cell_side_angstrom": 11.173, "positions_angstrom": {"Ca": [[3.917, 1.475, 0.977], [0.931, 4.538, 8.54], [6.906, 1.641, 2.093], [3.6, 5.325, 1.709], [5.904, 8.602, 1.399], [9.595, 6.306, 10.784]], "O": [[3.391, 1.723, 5.15], [5.478, 10.372, 5.162], [2.311, 6.5, 11.087], [9.604, 0.708, 11.154], [8.394, 11.048, 6.692], [2.832, 3.556, 6.858], [2.728, 10.906, 1.499], [1.816, 6.752, 8.428], [2.449, 2.698, 2.904], [6.977, 8.843, 3.683], [7.841, 4.295, 7.416], [0.094, 7.157, 1.322], [3.928, 4.21, 4.566], [4.953, 2.336, 2.93], [4.716, 6.044, 10.366], [3.596, 8.07, 9.516], [0.145, 2.393, 10.011], [4.257, 10.175, 8.184], [2.57, 8.209, 1.751], [7.623, 10.3, 0.572], [0.142, 3.384, 4.163], [9.042, 8.154, 5.083], [5.483, 3.458, 6.527], [4.462, 5.818, 6.706], [5.683, 9.465, 10.271], [7.401, 4.516, 1.715], [9.414, 5.882, 5.982], [6.978, 1.861, 7.819], [4.19, 8.14, 5.762], [6.637, 7.102, 5.704], [9.815, 9.254, 10.918], [10.186, 10.669, 4.702], [0.406, 1.043, 3.13], [5.66, 7.922, 7.956], [10.509, 3.796, 6.791], [3.639, 9.436, 3.55], [5.752, 3.858, 9.095], [9.442, 1.37, 8.566], [0.156, 10.923, 9.491], [10.985, 6.758, 3.984], [5.856, 10.787, 2.479], [9.365, 3.694, 0.21], [7.735, 7.047, 0.862], [7.802, 6.394, 3.465], [3.159, 4.851, 9.147], [1.542, 5.345, 2.532], [0.434, 2.924, 1.382], [1.73, 9.401, 7.851], [2.914, 10.377, 5.854], [9.894, 5.514, 8.607], [7.689, 0.271, 4.207], [4.167, 3.593, 0.134], [10.851, 8.308, 8.822], [2.64, 0.937, 7.676], [1.204, 8.903, 10.855], [0.358, 4.885, 10.652], [9.971, 5.112, 2.206], [9.808, 10.418, 2.153], [0.99, 9.699, 3.193], [8.868, 2.542, 2.576], [0.873, 1.888, 6.142], [9.446, 1.891, 5.42], [0.267, 7.611, 6.389], [7.497, 10.88, 9.162], [5.876, 0.934, 11.062], [5.511, 6.463, 2.142]], "Si": [[8.06, 0.708, 8.036], [7.077, 6.105, 1.995], [0.932, 7.973, 7.815], [10.428, 1.06, 9.797], [9.336, 4.907, 7.264], [4.168, 4.319, 6.176], [10.796, 2.753, 5.569], [6.613, 10.829, 10.523], [0.123, 6.008, 2.579], [2.848, 10.501, 7.458], [10.268, 7.114, 5.364], [1.507, 7.666, 0.678], [10.954, 10.752, 3.274], [4.546, 4.448, 10.024], [4.061, 9.59, 5.066], [4.844, 8.886, 8.98], [0.819, 2.581, 2.896], [9.231, 10.449, 0.666], [8.94, 0.366, 5.245], [5.271, 7.23, 6.529], [3.152, 6.493, 9.669], [2.453, 1.991, 6.442], [11.134, 9.394, 9.983], [6.471, 10.397, 3.874], [2.463, 9.698, 2.457], [3.761, 2.703, 3.887], [10.989, 3.522, 0.021], [6.537, 3.404, 7.753], [7.626, 7.587, 4.51], [8.924, 3.906, 1.812]]}}, "structure_relaxed_by_dft": {"cubic_cell_side_angstrom": 11.161, "positions_angstrom": {"Ca": [[3.921, 1.46, 0.968], [0.926, 4.535, 8.526], [6.904, 1.652, 2.085], [3.591, 5.289, 1.725], [5.874, 8.585, 1.401], [9.563, 6.328, 10.747]], "O": [[3.39, 1.723, 5.143], [5.474, 10.388, 5.157], [2.319, 6.472, 11.081], [9.589, 0.706, 11.145], [8.385, 11.011, 6.681], [2.813, 3.562, 6.841], [2.717, 10.887, 1.472], [1.818, 6.732, 8.419], [2.444, 2.699, 2.895], [6.948, 8.828, 3.681], [7.83, 4.269, 7.386], [0.099, 7.155, 1.322], [3.917, 4.212, 4.554], [4.95, 2.332, 2.923], [4.726, 6.035, 10.338], [3.584, 8.053, 9.504], [0.139, 2.402, 9.991], [4.248, 10.175, 8.19], [2.586, 8.191, 1.752], [7.618, 10.268, 0.576], [0.134, 3.39, 4.152], [9.024, 8.151, 5.08], [5.462, 3.452, 6.515], [4.448, 5.822, 6.703], [5.664, 9.456, 10.279], [7.384, 4.506, 1.712], [9.399, 5.872, 5.965], [6.957, 1.834, 7.797], [4.19, 8.152, 5.761], [6.626, 7.091, 5.705], [9.815, 9.242, 10.912], [10.193, 10.651, 4.709], [0.404, 1.045, 3.116], [5.661, 7.924, 7.956], [10.496, 3.79, 6.782], [3.646, 9.451, 3.543], [5.758, 3.844, 9.084], [9.427, 1.358, 8.553], [0.168, 10.914, 9.489], [10.965, 6.761, 3.97], [5.846, 10.781, 2.464], [9.344, 3.691, 0.198], [7.719, 7.046, 0.871], [7.778, 6.377, 3.468], [3.155, 4.821, 9.151], [1.529, 5.325, 2.533], [0.433, 2.93, 1.367], [1.729, 9.387, 7.843], [2.903, 10.382, 5.85], [9.872, 5.511, 8.593], [7.695, 0.262, 4.188], [4.182, 3.588, 0.154], [10.842, 8.292, 8.818], [2.63, 0.948, 7.676], [1.221, 8.885, 10.841], [0.345, 4.906, 10.635], [9.949, 5.114, 2.193], [9.802, 10.395, 2.162], [1.001, 9.683, 3.189], [8.869, 2.536, 2.569], [0.867, 1.875, 6.117], [9.427, 1.886, 5.409], [0.267, 7.596, 6.38], [7.492, 10.846, 9.156], [5.891, 0.942, 11.055], [5.49, 6.449, 2.137]], "Si": [[8.046, 0.688, 8.023], [7.059, 6.093, 1.997], [0.934, 7.958, 7.806], [10.415, 1.061, 9.785], [9.318, 4.897, 7.249], [4.153, 4.325, 6.168], [10.777, 2.748, 5.559], [6.612, 10.81, 10.518], [0.114, 6.005, 2.57], [2.839, 10.498, 7.456], [10.252, 7.109, 5.355], [1.521, 7.644, 0.678], [10.952, 10.736, 3.276], [4.554, 4.432, 10.016], [4.057, 9.602, 5.064], [4.831, 8.879, 8.981], [0.812, 2.587, 2.884], [9.224, 10.434, 0.676], [8.936, 0.355, 5.239], [5.262, 7.232, 6.531], [3.152, 6.47, 9.656], [2.444, 1.992, 6.433], [11.134, 9.381, 9.975], [6.462, 10.391, 3.863], [2.47, 9.685, 2.447], [3.755, 2.701, 3.88], [10.972, 3.533, 0.011], [6.525, 3.382, 7.734], [7.608, 7.577, 4.508], [8.911, 3.902, 1.801]]}}, "run_times": ["melt and quench on the learned potential PET-MAD-S 1.6 (with VASP's single points, to correct its pressure), 6 runs (100 to 102 atoms): 6,552 to 7,205 s each on 4 vCPUs (AMD EPYC).", "r²SCAN+rVV10 relaxation in VASP, 6 runs (100 to 102 atoms): 308 to 708 s each on 16 vCPUs (AMD EPYC, Intel Xeon).", "r²SCAN response to a field in VASP, 4 runs (100 to 102 atoms): 1,698 to 2,013 s each on 16 vCPUs (AMD EPYC).", "r²SCAN response to a field in VASP (again, by damped steps, as the Born charges had missed their sum rule), 2 runs (100 atoms): 1,544 to 1,910 s each on 16 vCPUs (AMD EPYC).", "r²SCAN+rVV10 force constants in VASP, 4 runs (100 to 102 atoms): 508 to 646 s each on 16 vCPUs (AMD EPYC).", "r²SCAN+rVV10 elastic constants in VASP, with no result: 2,038 s on 16 vCPUs (AMD EPYC).", "HSE06 levels in VASP, 4 runs (100 to 102 atoms): 149 to 241 s each on 16 vCPUs (AMD EPYC).", "r²SCAN optical spectrum in VASP, 4 runs (100 to 102 atoms): 466 to 881 s each on 16 vCPUs (AMD EPYC).", "r²SCAN+rVV10 elastic constants in VASP, 5 runs (100 to 102 atoms): 724 to 1,412 s each on 16 vCPUs (AMD EPYC, Intel Xeon)."]}